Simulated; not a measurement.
{"formula": "LaZn3P3", "space_group": "P6_3/m", "property": "band gap", "method": {"name": "HSE06, without phonons or spin–orbit coupling, but for the values that name the coupling", "program": "dft", "known_error": "In our tests on 150 semiconductors to which it gave 1 to 4 eV, HSE06 missed the measured gap by 0.3 eV on average, and was up to about 1 eV too narrow in ionic ones."}, "caution": "The crystal's structure or ground state is in some doubt; see the notes after the results.", "values": {"band_gap_eV": 1.08, "gap_type": "indirect", "valence_top_at": "Γ", "conduction_bottom_at": "M", "least_direct_gap_eV": 1.48, "least_direct_gap_at": "Γ", "band_gap_with_spin_orbit_eV": 1.08}, "measured": ["Measured on LaZn3P3 (hexagonal ScAl3C3-type, P63/mmc): band gap 0.4 eV (powder, UV-Vis diffuse reflectance)."], "structure": {"cell": {"a": 9.569, "c": 3.969}, "sites": [["La", "2c", "1/3", "2/3", 0.25], ["Zn", "6h", 0.3543, 0.0368, 0.25], ["P", "6h", 0.4152, 0.305, 0.25]], "relaxed_in": "r²SCAN", "starting_structure": "a calculated one from the Alexandria database"}, "ground_state": {"method": "r²SCAN", "program": "dft", "energy_above_hull_meV_per_atom": 33, "band_gap_eV": 0.78, "magnetic_order": "none"}, "notes_on_the_results": {"notes": ["Spin–orbit coupling doesn't change the gap in r²SCAN on this structure, and so is taken not to change HSE06's.", "The remaining notes are on the crystal's structure and ground state.", "The crystal lies 33 meV per atom above another structure of this formula, one built by analogy with a form of LaZn₃As₃, in space group Pnma."]}, "run_times": {"this_property": ["HSE06 single point with band energies (14 atoms, 63 k-points, bands at 1 k-point): 24 s on 16 vCPUs (AMD EPYC).", "r²SCAN+SOC single point with band energies (14 atoms, 63 k-points, with a search for the band edges over many further k-points): 14 s on 16 vCPUs (AMD EPYC).", "Together these used 10 vCPU-minutes.", "Of these, the runs added for a study of the band edges with spin–orbit coupling (methods run: r²SCAN+SOC) used 3.7 vCPU-minutes.", "A calculation may also rest on runs that weren't added for it."]}}